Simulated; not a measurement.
{"formula": "Ba2Bi3", "space_group": "P4/mbm", "property": "plasma frequency and Fermi velocity", "method": {"name": "r²SCAN+rVV10", "program": "The DFT code and BoltzTraP2 26.3.1", "known_error": "In our tests on 28 metals, its plasma frequencies missed the measured ones by 13% in the median and were mostly too high, most of all in the magnets Fe and FeSn, at 1.7 and 2.6 times the measured."}, "notes": ["BoltzTraP2 interpolated the bands from 150 irreducible k-points. The sums over the Fermi surface are at 300 K, without spin–orbit coupling. The plasma frequency is Drude's, unscreened. All electrons are taken to have one mean free path λ, which isn't calculated. Correlations that make electrons heavier are left out."], "caution": "The crystal's structure or ground state is in some doubt; see the notes after the results.", "structure": {"cell": {"a": 8.676, "c": 5.102}, "sites": [["Ba", "4g", 0.176, 0.676, 0], ["Bi", "2b", 0, 0, 0.5], ["Bi", "4h", 0.3724, 0.8724, 0.5]], "relaxed_in": "r²SCAN+rVV10", "starting_structure": "a calculated one from the Alexandria database"}, "values": {"plasma_frequency_eV": 3.14, "rms_fermi_velocity_1e5_m_per_s": 5.05, "resistivity_times_mean_free_path_1e-16_ohm_m2": 26.6, "lowest_plasma_frequency_eV": 2.6, "highest_plasma_frequency_eV": 3.38, "resistivity_times_mean_free_path_along_best_axis_1e-16_ohm_m2": 23.8, "resistivity_times_mean_free_path_along_worst_axis_1e-16_ohm_m2": 35.2}, "ground_state": {"method": "r²SCAN+rVV10", "program": "dft", "energy_above_hull_meV_per_atom": 57, "magnetic_order": "none"}, "notes_on_the_results": {"notes": ["The plasma frequency is 3.38 eV in the ab plane and 2.60 along c, with a root mean square of 3.14. On their own k-mesh, these sums have 0.57 states per eV and atom at the Fermi level.", "The resistivity times λ is 23.8 × 10⁻¹⁶ Ω m² in the ab plane and 35.2 along c, with a harmonic mean of 26.6.", "The remaining notes are on the crystal's structure and ground state.", "The crystal lies 57 meV per atom above another structure of this formula, a measured one (COD 4311686) in space group Immm.", "Spin–orbit coupling takes the ground state's density of states at the Fermi level from 0.59 to 0.88 per eV per atom. So large a change may come from a sharp peak, and is then unreliable."]}, "run_times": {"this_property": ["r²SCAN+rVV10 single point with band energies, 5 runs (10 atoms, 128 k-points): from 8 s (bands at 33 k-points) to 28 s (bands at 320 k-points) on 16 vCPUs (Intel Xeon), summing to 91 s.", "BoltzTraP2, band interpolation and Boltzmann transport, 3 runs (10 atoms, 5 bands): from 3 s (33 irreducible k-points) to 4 s (74 irreducible k-points) on 4 vCPUs (AMD EPYC), summing to 10 s.", "Together these used 25 vCPU-minutes."]}}